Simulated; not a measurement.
{"formula": "ErFeO3", "space_group": "Pnma", "property": "magnetic ground state among collinear orders", "method": {"name": "r²SCAN+U (U = 2.5 eV on Fe)", "program": "our DFT code", "known_error": "On oxides and halides with a U in our tests, it told rightly whether a magnet has a net moment or is an antiferromagnet in 158 of 184, missed measured ordered moments by 0.3 μB on average, and gave an order to 10 of 11 that really have none. Its competing phases and elements may have used one too. Put on one zero, their energies agreed within 0.13 meV per atom in nine of ten, but about one magnetic run in fifty ended in another state."}, "notes": ["The moments are spins alone, and a site's is that within a sphere whose radius is about 0.4 of its atom's shortest bond.", "Er is calculated as trivalent, with its 4f electrons held in the core, so their moment and levels are left out. Its PAW file is pslibrary's, regenerated with an added f projector that was set by agreement with VASP.", "In our tests on oxides, the gap in r²SCAN with a U missed measured ones by 0.5 eV on average, and was about as often too wide as too narrow."], "caution": "Some of these results are doubtful; see the notes after them.", "values": {"magnetic_order_without_4f_moments": "antiferromagnetic", "kind_of_order_is_decided_in_this_method": true, "net_moment_without_4f_moments_μB_per_formula_unit": 0.0, "site_moments_without_4f_moments_μB": {"Fe": [3.93, -3.93]}, "list_of_orders": [{"order": "the ground state's order (spins opposed in all of the Fe–Fe pairs at 3.80 Å, all at 3.83 Å and none at 5.25 Å)", "energy_meV_per_magnetic_atom": -199}, {"order": "spins opposed in half of the Fe–Fe pairs at 3.80 Å, all at 3.83 Å and none at 5.25 Å", "energy_meV_per_magnetic_atom": -171}, {"order": "spins opposed in none of the Fe–Fe pairs at 3.80 Å, all at 3.83 Å and none at 5.25 Å", "energy_meV_per_magnetic_atom": -143}, {"order": "spins opposed in all of the Fe–Fe pairs at 3.80 Å, half at 3.83 Å and none at 5.25 Å", "energy_meV_per_magnetic_atom": -136}, {"order": "parallel spins", "energy_meV_per_magnetic_atom": 0}]}, "structure": {"cell": {"a": 5.575, "b": 7.587, "c": 5.23}, "sites": [["Er", "4c", 0.0716, 0.25, 0.4789], ["Fe", "4a", 0, 0, 0], ["O", "4c", 0.4555, 0.25, 0.6194], ["O", "8d", 0.1941, 0.561, 0.6907]], "relaxed_in": "r²SCAN+U (U = 2.5 eV on Fe)", "starting_structure": "a measured one from the Crystallography Open Database"}, "measured": ["The measured magnetic order of its Er atoms is antiferromagnetic, G type for Fe and C type for Er, by neutron diffraction (quoted by O'Brien et al., arXiv:2109.04610, 2021). The calculation holds the 4f electrons of Er in the core, and so leaves out their moments.", "The measured magnetic order of its Fe atoms is antiferromagnetic, with the iron in a G-type pattern (quoted by Massa et al., arXiv:2303.02786, 2023).", "A real order can be non-collinear, or repeat over a longer distance than any of the few arrangements that are calculated."], "ground_state": {"method": "r²SCAN+U", "program": "our DFT code", "energy_above_hull_meV_per_atom": 0}, "notes_on_the_results": {"notes": ["By their coarse meshes of k-points, the list's energies can be several meV off.", "Spins are opposed in all of the Fe–Fe pairs at 3.79 Å and in all at 3.82 Å. The spins form alternating (110) layers, 2.2 Å apart. The pairs that O bridges at over 140° are Fe–O–Fe at 3.79 Å (141°) and 3.82 Å (143°), all opposed.", "This is the lowest state found from 18 collinear starts. The list's distances and energies, per Fe, are from rougher runs with fewer k-points, on the structure relaxed from parallel spins. With the two compared states relaxed and with the full k-points, this state lies 204 meV per Fe below parallel spins. The list leaves out further states, from −135 up."]}}